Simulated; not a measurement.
{"formula": "V3NiRu2", "space_group": "Cmmm", "property": "relaxed structure and formation energy", "method": {"name": "r²SCAN", "program": "dft", "known_error": "On magnetic metals in our tests, it missed measured formation enthalpies by 0.08 eV per atom and volumes by 2% on average. Its competing phases and elements may have used any of our builds. Put on one zero, their energies agreed within 0.13 meV per atom in nine of ten, but about one magnetic run in fifty ended in another state."}, "notes": ["A learned potential took the relaxation's first steps, and DFT finished it. No distortion of lower symmetry was looked for, except any that an order of spins or orbitals brings, so the crystal may be unstable against one.", "The hull is built from a list of measured and predicted phases of these elements, in the same method. Most of those were relaxed by a learned potential and then loosely by DFT, which in a few left the potential's cell as it was.", "In our tests the cohesive energies of 22 transition metals missed by 0.4 eV per atom on average, and a compound carries its elements' errors in proportion.", "The states at the Fermi level are averaged over about 0.1 eV.", "A label such as V1 counts that element's sites, in the structure's order.", "The formation energy is relative to bcc V, ferromagnetic fcc Ni and hcp Ru.", "Our list of phases has no other structure of this formula, so none was compared.", "r²SCAN can give a metal moments that are too large, or that the real one lacks, and can choose the wrong order."], "values": {"formation_energy_eV_per_atom": -0.243, "energy_above_hull_meV_per_atom": 79, "cohesive_energy_eV_per_atom": 5.45, "band_gap_eV": 0.0, "states_at_fermi_level_per_eV_per_atom": 0.73, "unenhanced_sommerfeld_coefficient_mJ_per_K2_per_mol_of_atoms": 1.73, "density_g_per_cm3": 8.81, "volume_Å3_per_atom": 12.99, "magnetic_order": "antiferromagnetic", "kind_of_order_is_decided_in_this_method": true, "net_moment_μB_per_formula_unit": 0.0, "dimensions_of_bonding": 3, "is_polar": false, "nearest_neighbours_Å": {"V–Ni": 2.37, "V–Ru": 2.52}, "neighbours": {"V1": "2 Ni at 2.37 Å, 6 Ru (2 at 2.52, 2 at 2.55 and 2 at 2.58 Å) and 6 V (1 at 2.80, 1 at 3.03 and 4 at 3.08 Å)", "V2": "3 Ni (2 at 2.51 and 1 at 2.67 Å), 5 Ru at 2.56 to 2.75 Å and 6 V at 2.65 to 3.18 Å", "Ni": "8 V (2 at 2.37, 4 at 2.51 and 2 at 2.67 Å) and 4 Ru (2 at 2.78 and 2 at 2.93 Å) [distorted anticuboctahedron]", "Ru1": "8 V (4 at 2.58 and 4 at 2.61 Å), 4 Ni at 2.78 Å and 2 Ru at 2.91 Å", "Ru2": "8 V (4 at 2.52 and 4 at 2.75 Å) and 6 Ru (2 at 2.91 and 4 at 2.99 Å)", "Ru3": "8 V (2 at 2.55, 2 at 2.56 and 4 at 2.63 Å), 2 Ni at 2.93 Å and 4 Ru (2 at 2.98 and 2 at 2.99 Å)"}, "shortest_distances_of_other_pairs_Å": {"Ni–Ni": 3.45}, "lowest_mixture_of_other_formulas": [{"formula": "V5Ru3", "space_group": "Cmmm", "share_of_atoms": 0.611, "formation_energy_eV_per_atom": -0.367, "structure_is_from": "Alexandria"}, {"formula": "VNi3", "space_group": "I4/mmm", "share_of_atoms": 0.222, "formation_energy_eV_per_atom": -0.223, "structure_is_from": "the Materials Project"}, {"formula": "V3Ru5", "space_group": "Pbam", "share_of_atoms": 0.167, "formation_energy_eV_per_atom": -0.29, "structure_is_by_analogy": true}], "energy_above_that_mixture_meV_per_atom": 79}, "structure": {"cell": {"a": 4.186, "b": 12.789, "c": 5.823}, "sites": [["V", "4k", 0, 0, 0.2598], ["V", "8n", 0, 0.324, 0.2271], ["Ni", "4i", 0, 0.1428, 0], ["Ru", "2b", 0.5, 0, 0], ["Ru", "2c", 0.5, 0, 0.5], ["Ru", "4j", 0, 0.1672, 0.5]], "relaxed_in": "r²SCAN", "before_relaxation": {"source": "a calculated one from the Alexandria database", "space_group": "Cmmm", "cell": {"a": 4.175, "b": 12.75, "c": 5.957}, "sites": [["V", "4k", 0, 0, 0.2613], ["V", "8n", 0, 0.3221, 0.229], ["Ni", "4i", 0, 0.1408, 0], ["Ru", "2b", 0.5, 0, 0], ["Ru", "2c", 0.5, 0, 0.5], ["Ru", "4j", 0, 0.1674, 0.5]]}}, "run_times": {"relaxation_and_ground_state": ["The learned potential PET-OMat, first guess at the structure, which DFT may not use (12 atoms): 9 s on 4 vCPUs (AMD EPYC).", "r²SCAN single point, 17 runs (12 atoms): from 15 s (192 k-points, light settings) to 84 s (192 k-points, spin-polarised, light settings) on 4 vCPUs (Intel Xeon), summing to 15 min.", "r²SCAN single point, 47 runs (spin-polarised): from 9 s to 48 s (both of those: 12 atoms, 192 k-points, light settings) on 16 vCPUs, summing to 17 min.", "r²SCAN relaxation, 2 runs (spin-polarised, 6 steps): 48 s (12 atoms, 270 k-points) and 74 s (24 atoms, 162 k-points) on 16 vCPUs (Intel Xeon).", "r²SCAN single point (24 atoms, 96 k-points, spin-polarised, light settings): 6.4 min on 16 vCPUs (Intel Xeon).", "r²SCAN single point with band energies (24 atoms, 288 k-points, bands at 150 k-points, spin-polarised): 56 s on 16 vCPUs (AMD EPYC).", "Together these used 8.2 vCPU-hours."]}}